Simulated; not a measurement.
{"formula": "C14H15NO6", "space_group": "P-1", "property": "spin–orbit splittings at the band edges", "method": {"name": "r²SCAN with spin–orbit coupling", "program": "dft", "known_error": "In our tests on 11 semiconductors with no atom heavier than tellurium, r²SCAN's split-off energies were typically 5% under the measured ones (in Carrier and Wei, arXiv:cond-mat/0403409), while its gaps are usually too narrow, and its spin splittings have had only one test against measurement (Sakano et al., arXiv:1205.3005)."}, "notes": ["The bands, and so the gap, were made self-consistent with spin–orbit coupling, with no atom moved.", "The crystal has an inversion, which with time reversal keeps every level twofold, so no band's spins are split.", "Coordinates of k are in the reciprocal axes of the conventional cell.", "The remaining notes are on the crystal's structure and ground state.", "In a crystal of molecules, the gap in r²SCAN+rVV10 was typically 35 to 45% narrower than by G₀W₀ in our tests."], "structure": {"cell": {"a": 7.588, "b": 8.179, "c": 12.318, "alpha": 78.74, "beta": 73.14, "gamma": 66.13}, "sites": [["C", "2i", 0.0518, 0.1839, 0.291], ["C", "2i", 0.0718, 0.7041, 0.9295], ["C", "2i", 0.0709, 0.8137, 0.1015], ["C", "2i", 0.1328, 0.1377, 0.8629], ["C", "2i", 0.1127, 0.6447, 0.7315], ["C", "2i", 0.1336, 0.2468, 0.0314], ["C", "2i", 0.1688, 0.7374, 0.999], ["C", "2i", 0.1755, 0.6064, 0.8281], ["C", "2i", 0.215, 0.5968, 0.3427], ["C", "2i", 0.2345, 0.1677, 0.9297], ["C", "2i", 0.2207, 0.5184, 0.6416], ["C", "2i", 0.2686, 0.4812, 0.4479], ["C", "2i", 0.2927, 0.9794, 0.4705], ["C", "2i", 0.3545, 0.0543, 0.3498], ["H", "2i", 0.0544, 0.6553, 0.3527], ["H", "2i", 0.1524, 0.84, 0.1504], ["H", "2i", 0.2102, 0.0761, 0.7837], ["H", "2i", 0.1752, 0.9304, 0.4789], ["H", "2i", 0.2141, 0.278, 0.0789], ["H", "2i", 0.2152, 0.3708, 0.4682], ["H", "2i", 0.2412, 0.08, 0.5309], ["H", "2i", 0.2804, 0.5153, 0.2706], ["H", "2i", 0.2699, 0.7059, 0.3245], ["H", "2i", 0.3084, 0.488, 0.8328], ["H", "2i", 0.3935, 0.1331, 0.902], ["H", "2i", 0.4008, 0.9548, 0.2896], ["H", "2i", 0.4202, 0.8663, 0.4918], ["H", "2i", 0.4283, 0.426, 0.4411], ["H", "2i", 0.4727, 0.1035, 0.3389], ["O", "2i", 0.0545, 0.0372, 0.2838], ["O", "2i", 0.1735, 0.5933, 0.5423], ["O", "2i", 0.1932, 0.2126, 0.3187], ["O", "2i", 0.34, 0.3674, 0.6554], ["O", "2i", 0.4553, 0.7001, 0.8581], ["O", "2i", 0.471, 0.6839, 0.0328], ["N", "2i", 0.3793, 0.7036, 0.9607]], "relaxed_in": "r²SCAN+rVV10", "starting_structure": "a measured one from the Crystallography Open Database"}, "values": {"r²SCAN_gap_without_the_coupling_eV": 2.58, "r²SCAN_gap_with_the_coupling_eV": 2.58, "valence_top_at": "zone-boundary point k = (0.5, 0.5, 0.5)", "conduction_bottom_at": "zone-boundary point k = (0, 0.5, 0.5)", "valence_spin_splitting_meV": 0, "valence_spin_splitting_coefficient_α_eV_Å": 0, "conduction_spin_splitting_meV": 0, "conduction_spin_splitting_coefficient_α_eV_Å": 0}, "ground_state": {"method": "r²SCAN+rVV10", "program": "dft", "energy_above_hull_meV_per_atom": 307, "magnetic_order": "none"}, "notes_on_the_results": {"notes": ["Without the coupling, neither edge is a threefold level that lies clear of the other bands, so no split-off energy is given.", "The remaining notes are on the crystal's structure and ground state.", "Its volume ends 8% smaller than in the measured structure from which it began. The calculation leaves out thermal and zero-point expansion."]}, "run_times": {"this_property": ["r²SCAN single point, 2 runs (72 atoms): 6 s (18 k-points) and 37 s (75 k-points) on 16 vCPUs.", "r²SCAN single point with band energies, 2 runs (72 atoms, 18 k-points): 40 s (bands at 60 k-points) and 52 s (bands at 96 k-points) on 16 vCPUs (Intel Xeon).", "r²SCAN+SOC single point with band energies (72 atoms, 18 k-points, with a search for the band edges over many further k-points): 59 s on 16 vCPUs (Intel Xeon).", "Together these used 52 vCPU-minutes."]}}